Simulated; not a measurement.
{"formula": "MgO", "space_group": "Fm-3m", "property": "a dopant's or impurity's charge states, levels and formation energy", "of": {"defect": "Sc on Mg's site"}, "series": ["Guests on Mg's site in MgO (Fm-3m)", "Sc on Mg's site in different crystals"], "results": {"r²SCAN": {"method": {"name": "r²SCAN supercell at one k-point, searched from several starting structures in PBEsol, corrected for its size, and set against HSE06's band edges, with the energies of the states that are stable or nearly so from a larger supercell of 160 atoms", "program": "VASP 6.6.1 for the supercells and the alignment of the band edges, and our DFT code for the host's permittivities, gap in HSE06 and competing phases, with our own scripts for the search, the relaxations and the size correction", "known_error": "As it's run here, 16 levels of single donors were 0.12 eV from measured ones on average, or 39% of their mean depth. It gave no value for 4 more, which may be the harder ones. The tests of the method as it's run here weren't blind: the calculation, and our rules for which values count, were refined after results on those cases had been seen, though nothing was fitted to them. With earlier builds and no larger supercell, a blind test missed our pass mark on 20 donors, whose depths were 0.15 eV from measured ones on average (75% of the mean depth). Formation energies were checked only for 8 interstitial 3d metals in Si, and were 0.43 eV (16%) from measured ones on average, and mostly too low.", "formation_energies": "They are VASP's, all lowered by 0.17 eV, which is our DFT code's difference from it on single points at a charge of +1, each with its own elements. That is because VASP's PAW files here are lighter."}, "values": {"host_band_gap_in_HSE06_eV": 6.54, "stable_charges": [1, 0], "further_charges_may_be_stable": true, "transition_levels": [{"charges": "+1/0", "above_valence_band_eV": null, "below_conduction_band_eV": null}], "formation_energy_with_fermi_level_at_valence_band_top_eV": {"+1": -4.2, "0": null}, "formation_energy_with_fermi_level_in_mid_gap_eV": -0.93, "growth_for_these_energies": {"favours_the_defect": "most", "chemical_potentials_from_elements_at_0_K_eV": {"Sc": -0.74, "Mg": 0.0}, "in_equilibrium_with": ["elemental Mg", "solid Sc₂O₃ from the Materials Project"]}, "unpaired_electrons": {"+1": 0, "0": 1}}, "bader_charges": {"method": "Bader's partition of r²SCAN's density in our DFT code, on VASP's structures and spins, in units of e. They are usually much smaller than formal charges.", "by_the_cell's_charge": {"+1": {"guest": 2.05, "atom_that_it_replaces": 1.74, "nearest_neighbours": [{"element": "O", "count": 6, "mean_charge": -1.66, "in_the_perfect_crystal": -1.74}]}}}, "second_code": {"method": "Our DFT code repeated the stable states in r²SCAN as single points on VASP's structures and spins, with its own PAW files and its own energies of the elements. It then searched each for a lower electronic state, with the spin free and the atoms held. The structures, the band edges, any change in a larger supercell and any hydrogen-like estimate are taken from the first calculation, so those aren't checked. For a localised carrier only the closed shell at its structure was repeated, since its energy is taken from that.", "formation_energy_from_the_elements_in_mid_gap": {"dft_eV": -1.67, "difference_as_percent": -11.3}, "search_by_charge": {"+1": "It found no state more than 0.05 eV lower."}}}, "HSE06": {"method": {"name": "HSE06 supercell at one k-point, with the atoms relaxed from where r²SCAN left them after a search in PBEsol, and corrected for its size, with r²SCAN's changes of energy in a larger supercell of 160 atoms", "program": "Our DFT code, after the semilocal runs in VASP 6.6.1, with our own scripts for the search, the relaxations and the size correction", "known_error": "As it's run here, 19 levels of single donors were 0.10 eV from measured ones on average, or 32% of their mean depth. It gave no value for 1 more, which may be the harder ones. The tests of the method as it's run here weren't blind: the calculation, and our rules for which values count, were refined after results on those cases had been seen, though nothing was fitted to them. With an earlier build of VASP, no larger supercell and the atoms held, a blind test missed our pass mark on 20 donors, whose depths were 0.13 eV from measured ones on average (59% of the mean depth)."}, "values": {"host_band_gap_eV": 6.54, "stable_charges": [1, 0], "further_charges_may_be_stable": true, "transition_levels": [{"charges": "+1/0", "above_valence_band_eV": 6.27, "below_conduction_band_eV": 0.27}], "capture_of_a_carrier": {"charge_before": 0, "captures": "hole", "zero_phonon_line_eV": 6.27, "relaxation_energy_eV": 1.28, "mean_phonon_energy_meV": 78, "huang_rhys_factor": 16.4, "classical_barrier_to_nonradiative_capture_eV": 4.86, "emission_peak_if_radiative_eV": 4.99, "emission_width_at_300_K_eV": 0.78}}}, "DD-RSH-CAM": {"method": {"name": "DD-RSH-CAM supercell at one k-point, with the atoms relaxed from where r²SCAN left them after a search in PBEsol, and corrected for its size, with r²SCAN's changes of energy in a larger supercell of 160 atoms", "program": "Our DFT code, after the semilocal runs in VASP 6.6.1, with our own scripts for the search, the relaxations and the size correction", "known_error": "As it's run here, 20 levels of single donors were 0.15 eV from measured ones on average, or 50% of their mean depth, and mostly too deep. The tests of the method as it's run here weren't blind: the calculation, and our rules for which values count, were refined after results on those cases had been seen, though nothing was fitted to them. With an earlier build of VASP, no larger supercell and the atoms held, a blind test missed our pass mark on 17 donors, whose depths were 0.19 eV from measured ones on average (79% of the mean depth)."}, "values": {"host_band_gap_eV": 8.53, "stable_charges": [1, 0], "further_charges_may_be_stable": true, "transition_levels": [{"charges": "+1/0", "above_valence_band_eV": 7.72, "below_conduction_band_eV": 0.81}], "capture_of_a_carrier": {"charge_before": 0, "captures": "hole", "zero_phonon_line_eV": 7.72, "relaxation_energy_eV": 1.38, "mean_phonon_energy_meV": 79, "huang_rhys_factor": 17.3, "classical_barrier_to_nonradiative_capture_eV": 7.3, "emission_peak_if_radiative_eV": 6.34, "emission_width_at_300_K_eV": 0.82}}}}, "formation_energy_from_the_elements_in_mid_gap": {"about": "The guest comes from its element at 0 K, and any atom that it replaces returns to its own, so no compound limits their chemical potentials. The Fermi level is in the middle of HSE06's gap, and each method has its own lowest charge there. The elements have r²SCAN's structures and magnetic orders in each method, but for weak moments and moves worth under 0.05 eV, and any change that r²SCAN found in a larger supercell is added in each. Unless it's noted otherwise, the r²SCAN and rev-vdW-DF2 values are VASP's, shifted by our DFT code's difference from it on single points in r²SCAN. The HSE06 value comes from the same code and supercells as its levels, with no dispersion forces. The rev-vdW-DF2 value comes from single points in VASP on r²SCAN's structures and spins, at each charge within 0.5 eV of the lowest in r²SCAN. HSE06's and rev-vdW-DF2's formation energies haven't been checked against measurements. HSE06's value rests on elemental Sc, and a hybrid is poorly suited to a metal with partly filled d bands.", "r²SCAN": {"program": "VASP, shifted towards our DFT code", "charge": 1, "energy_eV": -1.67}, "HSE06": {"program": "our DFT code", "charge": 1, "energy_eV": -1.83, "by_charge_with_fermi_level_at_valence_band_top_eV": {"+1": -5.1, "0": 1.16}}, "rev-vdW-DF2": {"program": "VASP, shifted towards our DFT code", "charge": 1, "energy_eV": -1.55}, "agreement": {"on_the_sign": "they agree", "spread_eV": 0.28, "spread_as_percent_of_the_mean_size": 17}}, "explaining_quantities": {"about": "These are for the first supercell, and the charges that came out stable, except those whose energy is only an estimate. Each functional relaxes from the last one's structure, and stops once it's predicted to gain under 8 meV more (16 in r²SCAN, after its first step), so distances may be a few hundredths of an Å off its own minimum, or still the last one's. One k-point can split bonds that should be equal, by as much as 6% for a soft centre in a narrow gap, and so a splitting of that size doesn't show a real distortion. A guest's move off its site may be false too. Orbitals are Kohn–Sham ones at the supercell's one k-point, which misses the band edges, and count from that functional's own valence-band top with no correction for the cell's charge, so they aren't transition levels. The nearest atoms needn't all be bonded.", "host_band_edges_on_r²SCAN's_structure_with_the_mean_potentials_aligned": {"r²SCAN": {"valence_band_top_eV": 0.0, "conduction_band_bottom_eV": 5.66}, "HSE06": {"valence_band_top_eV": -0.84, "conduction_band_bottom_eV": 5.7}}, "host_static_permittivity_in_r²SCAN_principal_values": [9.8, 9.8, 9.8], "r²SCAN": {"moments_and_shares": "within VASP's atomic spheres", "nearest_atoms_of_the_replaced_atom_Å": {"O": [2.1, 2.1, 2.1, 2.1, 2.1, 2.1]}, "by_charge": {"+1": {"nearest_atoms_Å": {"O": [2.11, 2.11, 2.11, 2.11, 2.11, 2.11]}, "guest_off_its_site_Å": 0.01, "largest_move_of_a_host_atom_Å": 0.05, "the_cell's_moment_μB": 0, "highest_filled_orbital": {"eV": -0.22, "percent_on_the_guest": 0}, "lowest_empty_orbital": {"eV": 5.51, "percent_on_the_guest": 90}}, "0": {"is_settled": false, "nearest_atoms_Å": {"O": [2.14, 2.14, 2.2, 2.21, 2.21, 2.21]}, "guest_off_its_site_Å": 0.0, "largest_move_of_a_host_atom_Å": 0.1, "percent_of_the_trapped_carrier_on_the_guest": 89}}}, "HSE06": {"moments_and_shares": "Hirshfeld's and Voronoi's, in our DFT code", "nearest_atoms_of_the_replaced_atom_Å": {"O": [2.1, 2.1, 2.1, 2.1, 2.1, 2.1]}, "by_charge": {"+1": {"nearest_atoms_Å": {"O": [2.09, 2.09, 2.09, 2.09, 2.09, 2.09]}, "guest_off_its_site_Å": 0.0, "largest_move_of_a_host_atom_Å": 0.05, "the_cell's_moment_μB": 0, "highest_filled_orbital": {"eV": -0.23, "percent_on_the_guest": 0}, "lowest_empty_orbital": {"eV": 7.07, "percent_on_the_guest": 70}}, "0": {"no_atom_moved_in_this_functional": true, "nearest_atoms_Å": {"O": [2.14, 2.14, 2.2, 2.21, 2.21, 2.21]}, "guest_off_its_site_Å": 0.0, "largest_move_of_a_host_atom_Å": 0.1, "the_cell's_moment_μB": 1, "moment_on_the_guest_μB": 0.71, "highest_filled_orbital": {"eV": 5.96, "percent_on_the_guest": 70}, "lowest_empty_orbital": {"eV": 7.26, "percent_on_the_guest": 1}}}}, "DD-RSH-CAM": {"moments_and_shares": "Hirshfeld's and Voronoi's, in our DFT code", "nearest_atoms_of_the_replaced_atom_Å": {"O": [2.1, 2.1, 2.1, 2.1, 2.1, 2.1]}, "by_charge": {"+1": {"nearest_atoms_Å": {"O": [2.09, 2.09, 2.09, 2.09, 2.09, 2.09]}, "guest_off_its_site_Å": 0.01, "largest_move_of_a_host_atom_Å": 0.05, "the_cell's_moment_μB": 0, "highest_filled_orbital": {"eV": -0.24, "percent_on_the_guest": 0}, "lowest_empty_orbital": {"eV": 9.23, "percent_on_the_guest": 1}}, "0": {"no_atom_moved_in_this_functional": true, "nearest_atoms_Å": {"O": [2.14, 2.14, 2.2, 2.21, 2.21, 2.21]}, "guest_off_its_site_Å": 0.0, "largest_move_of_a_host_atom_Å": 0.1, "the_cell's_moment_μB": 1, "moment_on_the_guest_μB": 0.73, "highest_filled_orbital": {"eV": 6.2, "percent_on_the_guest": 72}, "lowest_empty_orbital": {"eV": 9.31, "percent_on_the_guest": 1}}}}}, "structure": {"host": {"relaxed_in": "r²SCAN", "relaxed_by": "our DFT code", "cell": {"a": 4.204}, "sites": [["Mg", "4a", 0, 0, 0], ["O", "4b", 0.5, 0.5, 0.5]], "starting_structure": "a measured one from the Crystallography Open Database"}, "defect_in_r²SCAN": {"supercell_vectors_Å": [[-6.306, 4.204, 6.306], [-6.306, -6.306, 4.204], [6.306, 4.204, 6.306]], "the_16_nearest_atoms_from_the_guest_by_charge_Å": {"+1": [["O", 0.0, -0.01, 2.11], ["O", 0.0, 2.11, 0.0], ["O", 0.0, -0.01, -2.11], ["O", 2.11, -0.01, -0.01], ["O", -2.11, -0.01, 0.0], ["O", 0.0, -2.11, -0.01], ["Mg", 0.0, 2.12, 2.14], ["Mg", 2.13, 2.13, -0.01], ["Mg", 2.13, -0.01, 2.13], ["Mg", 0.0, 2.13, -2.14], ["Mg", -2.14, 2.13, 0.0], ["Mg", -2.14, -0.01, 2.13], ["Mg", 2.13, 0.0, -2.14], ["Mg", 2.13, -2.14, 0.0], ["Mg", 0.0, -2.15, 2.13], ["Mg", -2.14, -0.01, -2.14]], "0, not settled": [["O", 0.0, 0.0, -2.14], ["O", 0.0, 0.0, 2.14], ["O", 0.0, 2.2, 0.0], ["O", 2.21, 0.0, 0.0], ["O", -2.21, 0.0, 0.0], ["O", 0.0, -2.21, 0.0], ["Mg", 2.11, 2.11, 0.0], ["Mg", 2.11, -2.11, 0.0], ["Mg", -2.11, 2.11, 0.0], ["Mg", -2.11, -2.11, 0.0], ["Mg", 0.0, 2.13, 2.11], ["Mg", 0.0, 2.13, -2.12], ["Mg", 0.0, -2.13, -2.11], ["Mg", 2.13, 0.0, -2.12], ["Mg", 2.13, 0.0, 2.12], ["Mg", 0.0, -2.13, 2.12]]}}}, "notes": {"on all the methods": ["Charges from +1 to −1 were calculated, in a supercell of 78 atoms whose images lie 9.9 Å apart. There, at one mean-value k-point, away from Γ, VASP relaxed 13 defect structures with PBEsol, and then, with r²SCAN, the best at each charge that the defect held. A relaxation stops, often at its first step in the second functional, once it is predicted to gain under 4 meV more in the first or 8 meV in the second (16 after its first step), and that gain is counted. One that runs out of steps may have up to 50 meV left. The size correction (after Kumagai and Oba) uses a static permittivity of 9.8. Of the structures in PBEsol, 4 began from random distortions, at a charge of +1. Where PBEsol left other forms near the best there, the lowest few were relaxed in r²SCAN too. That stage found no clearly lower state that is counted.", "Only the nearest neighbours are listed, so longer bonds may be left out.", "Every value leaves out spin–orbit coupling, which in r²SCAN hardly changes the host's gap.", "The host was relaxed with its symmetry kept. On a coarser k-mesh that both codes took, VASP's gap with the supercell's PAW files differs from our DFT code's in HSE06 by −0.033 eV (−0.5%), and in DD-RSH-CAM by −0.105 eV (−1.2%). The conduction-band bottom is set by our DFT code's gap, so depths below it from VASP's cells would change by as much against VASP's own.", "DD-RSH-CAM's share of exact exchange comes from the electronic permittivity in r²SCAN, and wasn't made self-consistent. Fitted to the screening in the random-phase approximation on r²SCAN's bands, its inverse range is 1.47 Å⁻¹.", "The search can still miss a lower structure. In 91 settled defects of a random sample, twelve further random starting structures at each charge that they held lowered the least energy at some Fermi level by over 0.1 eV in 11, in r²SCAN's first supercell. The median of those falls was 0.4 eV (17% of the gap), and the largest 1.9 eV. Counting unstable charges too, 27 of 424 states fell by over 0.1 eV. This record's values include no such further random structures.", "To scale any error here, 0.1 eV is 1.5% of this crystal's gap in HSE06. The tests and other runs of ours that the methods' notes cite mostly used earlier builds of the programs."], "on r²SCAN": ["Aligned by the mean electrostatic potential, HSE06's valence-band top lies 0.84 eV below r²SCAN's, and its conduction-band bottom 0.04 eV above r²SCAN's, whose gap is 5.66 eV with the supercell's settings. Unless it is said below, a deep level stays put while those edges move, so its depth changes by that edge's shift.", "With r²SCAN, VASP also relaxed the states that are stable or nearly so in a larger supercell, of 160 atoms whose images lie 12.6 Å apart, and corrected them likewise. That changed their energies by −0.02 eV at +1 and +0.01 eV at 0 with the electron trapped. The results include those changes, while the structures and the relaxation that follows a capture are the first cell's. Any other charge takes the change of the nearest one that was repeated without a trapped carrier. Counting from the valence-band top, the first cell alone gave (+1/0) at 4.81 eV. Not all of that is settled.", "It isn't known whether the defect can turn negative.", "At a charge of +1, it has 6 O at 2.11 Å, where Mg had 6 O at 2.10 Å. At a charge of 0 the defect has the localised electron. 89% of its orbital is on one Sc. The Sc's 6 bonds to O, of 2.11 Å, lengthen by between 0.03 and 0.10 Å.", "The following capture's numbers are only for information, and aren't settled, since the energy of one of its two charges isn't. At a charge of 0 the defect can capture a hole from the valence-band top, which frees 4.84 eV. The atoms then move, by 1.0 amu^½ Å in mass-weighted distance, and give 1.17 eV to phonons, so the emission peaks at 3.67 eV. Of that relaxation, 0.50 eV is the correction for the cell's size, mostly for the ions' polarisation beyond it. The motion and its forces are only those within the cell. By the forces that set off that motion, the phonons' mean energy is 79 meV, and so the Huang–Rhys factor is 15. That makes the band 0.71 eV wide at half its height in the cold, and 0.75 eV at 300 K. The two states' parabolas cross 2.9 eV up, which is the classical barrier to capture without light. Any error in HSE06's gap passes into these energies.", "Where Sc has a partly filled d or f shell, its levels are less sure, since r²SCAN misplaces such a shell. At a charge of −1 the extra electrons spread widely from each of the search's usual starting structures that settled in PBEsol, whose conduction band lies too low. So three distorted starting structures were relaxed again at a k-point where that band lies 1.20 eV higher. None gave a settled structure with those electrons localised in the gap. A DX centre isn't ruled out.", "At a charge of 0 the electron settles deeply on Sc, whose empty levels r²SCAN may put far too low, so that charge's energy and levels aren't settled.", "These numbers aren't settled, and are only for information. With the Fermi level at the valence-band top, the formation energy came out at 0.63 eV at a charge of 0. A localised carrier's energy is from an orbital of the distorted cell without it, and moves with its band edge from r²SCAN to HSE06. Counted from the valence-band top, the runs put the level (+1/0) at 4.84 eV.", "O₂ is taken as no richer than at 1000 K and 1 bar, and all else is at 0 K. With the Fermi level less than 4.20 eV above the valence-band top its energy is below zero, so it would form until it had pushed the Fermi level back.", "HSE06 often makes so wide a gap too narrow, by a few tenths of an eV or, in the widest, by over 2 eV, so levels may lie further from one edge or both than is given, and one just inside the true gap may be missed. The edges' error also passes into the formation energies of charged states, and of those with a shallow or localised carrier.", "The chemical potentials rest on energies at 0 K in r²SCAN, by our DFT code, of the elements, the host and any competing phases, each relaxed within its symmetry and searched for lower magnetic states in small cells. Those phases were picked from lists of known and predicted crystals by earlier calculations and learned potentials' estimates, so one may have been missed. Unmeasured cells that seem to be only the host with a little of the guest weren't counted."], "on HSE06": ["Our DFT code then relaxed the perfect cell and three of the defect's structures in HSE06, on the same lattice. The perfect cell's atoms hardly moved. The valence-band top is the perfect cell's highest level, moved by HSE06's step from its k-point to the true top, and the gap of 6.5 eV is HSE06's by our DFT code.", "At each structure's end our DFT code searched for a lower electronic state, with the net spin free. The atoms were held in that search, so it can miss a state that is lower only once they have moved. For the states that count it found none more than 0.03 eV lower.", "With r²SCAN, VASP also relaxed the states that are stable or nearly so in a larger supercell, of 160 atoms whose images lie 12.6 Å apart, and corrected them likewise. That changed their energies by −0.02 eV at +1 and +0.01 eV at 0. HSE06 wasn't run in that cell, and its energies at those charges are given the same changes. Any other charge takes the change of the nearest one that was repeated without a trapped carrier. Where its own electron is spread and not trapped, that state takes the change of the one without it.", "As the Fermi level rises through the gap, the defect's charge goes from +1 to 0. (+1/0) lies 6.27 eV above the valence-band top and 0.27 eV below the conduction-band bottom. No negative state was found to be stable in the gap (but no starting structure put a second electron into the first one's distortion).", "Counting from the valence-band top, the study from r²SCAN's energies, in the same gap, has (+1/0) at 4.84 eV. That study's energy at a charge of 0 isn't plain r²SCAN's, whose self-interaction tends to spread a carrier. The trapped electron's energy is taken from its orbital, as calculated in the same structure without that carrier. Not all of that study's levels are settled.", "At a charge of +1, it has 6 O at 2.09 Å, where Mg had 6 O at 2.10 Å. At a charge of 0, with one unpaired electron and 72% of the atoms' spin on one Sc, it has 6 O at 2.14 to 2.21 Å, where Mg had 6 O at 2.10 Å.", "The defect's own relaxation in HSE06 gained 0.02 eV at +1 and 0.00 eV at 0. With self-interaction taken out, the study in r²SCAN traps an electron 1.70 eV from the conduction-band bottom, at a charge of 0. Methods can differ by half an eV or more on such a carrier, even on one structure.", "At a charge of 0 the defect can capture a hole from the valence-band top, which frees 6.27 eV. The atoms then move, by 1.1 amu^½ Å in mass-weighted distance, and give 1.28 eV to phonons, so the emission peaks at 4.99 eV. Of that relaxation, 0.51 eV is the correction for the cell's size, mostly for the ions' polarisation beyond it. The motion and its forces are only those within the cell. By the forces that set off that motion, the phonons' mean energy is 78 meV, and so the Huang–Rhys factor is 16. That makes the band 0.74 eV wide at half its height in the cold, and 0.78 eV at 300 K. The two states' parabolas cross 4.9 eV up, which is the classical barrier to capture without light. Any error in HSE06's gap passes into these energies. Stiff modes rule the phonons' mean energy, so the Huang–Rhys factor is a lower bound. This hybrid's light, as it's calculated here, wasn't checked against measurement.", "Where Sc has a partly filled d or f shell, its levels are less sure, since its starting structures and spins come from semilocal functionals, and a hybrid too can misplace such a shell. At a charge of −1 the extra electrons spread widely from each of the search's usual starting structures that settled in PBEsol, whose conduction band lies too low. So three distorted starting structures were relaxed again at a k-point where that band lies 1.20 eV higher. None gave a settled structure with those electrons localised in the gap. A DX centre isn't ruled out.", "HSE06 often makes so wide a gap too narrow, by a few tenths of an eV or, in the widest, by over 2 eV, so levels may lie further from one edge or both than is given, and one just inside the true gap may be missed."], "on DD-RSH-CAM": ["Our DFT code then relaxed the perfect cell and three of the defect's structures in DD-RSH-CAM, on the same lattice. The perfect cell's atoms hardly moved. The valence-band top is the perfect cell's highest level, moved by DD-RSH-CAM's step from its k-point to the true top, and the gap of 8.5 eV is DD-RSH-CAM's by our DFT code. DD-RSH-CAM's share of exact exchange falls from 100% at short range to 33% at long range, which is the inverse of the crystal's electronic permittivity, and is half way between at 0.3 Å.", "At each structure's end our DFT code searched for a lower electronic state, with the net spin free. The atoms were held in that search, so it can miss a state that is lower only once they have moved. For the states that count it found none more than 0.03 eV lower.", "With r²SCAN, VASP also relaxed the states that are stable or nearly so in a larger supercell, of 160 atoms whose images lie 12.6 Å apart, and corrected them likewise. That changed their energies by −0.02 eV at +1 and +0.01 eV at 0. DD-RSH-CAM wasn't run in that cell, and its energies at those charges are given the same changes. Any other charge takes the change of the nearest one that was repeated without a trapped carrier. Where its own electron is spread and not trapped, that state takes the change of the one without it.", "As the Fermi level rises through the gap, the defect's charge goes from +1 to 0. (+1/0) lies 7.72 eV above the valence-band top and 0.81 eV below the conduction-band bottom. No negative state was found to be stable in the gap (but no starting structure put a second electron into the first one's distortion).", "Counting from the valence-band top, the study from r²SCAN's energies, in HSE06's gap of 6.5 eV, has (+1/0) at 4.84 eV. That puts (+1/0) 1.70 eV below HSE06's conduction-band bottom. That study's energy at a charge of 0 isn't plain r²SCAN's, whose self-interaction tends to spread a carrier. The trapped electron's energy is taken from its orbital, as calculated in the same structure without that carrier. Not all of that study's levels are settled.", "At a charge of +1, it has 6 O at 2.09 Å, where Mg had 6 O at 2.10 Å. At a charge of 0, with one unpaired electron and 73% of the atoms' spin on one Sc, it has 6 O at 2.14 to 2.21 Å, where Mg had 6 O at 2.10 Å.", "The defect's own relaxation in DD-RSH-CAM gained 0.03 eV at +1 and 0.00 eV at 0. With self-interaction taken out, the study in r²SCAN traps an electron 1.70 eV from the conduction-band bottom, at a charge of 0. Methods can differ by half an eV or more on such a carrier, even on one structure.", "At a charge of 0 the defect can capture a hole from the valence-band top, which frees 7.72 eV. The atoms then move, by 1.1 amu^½ Å in mass-weighted distance, and give 1.38 eV to phonons, so the emission peaks at 6.34 eV. Of that relaxation, 0.52 eV is the correction for the cell's size, mostly for the ions' polarisation beyond it. The motion and its forces are only those within the cell. By the forces that set off that motion, the phonons' mean energy is 79 meV, and so the Huang–Rhys factor is 17. That makes the band 0.78 eV wide at half its height in the cold, and 0.82 eV at 300 K. The two states' parabolas cross 7.3 eV up, which is the classical barrier to capture without light. Any error in DD-RSH-CAM's gap passes into these energies. Stiff modes rule the phonons' mean energy, so the Huang–Rhys factor is a lower bound. This hybrid's light, as it's calculated here, wasn't checked against measurement.", "Where Sc has a partly filled d or f shell, its levels are less sure, since its starting structures and spins come from semilocal functionals, and a hybrid too can misplace such a shell. At a charge of −1 the extra electrons spread widely from each of the search's usual starting structures that settled in PBEsol, whose conduction band lies too low. So three distorted starting structures were relaxed again at a k-point where that band lies 1.20 eV higher. None gave a settled structure with those electrons localised in the gap. A DX centre isn't ruled out.", "In our tests on oxides of Zn, Cd or main-group metals, DD-RSH-CAM's gap was usually wider than the measured one, in nine of them by 0.7 eV on average. So this gap may be too wide, and levels may lie nearer one edge or both than is given."]}, "run_times": ["HSE06 single point, with a search for lower states, in our DFT code, 2 runs (78 atoms): 98 to 170 s each on 8 vCPUs (AMD EPYC).", "HSE06 relaxation, with a search for lower states, in our DFT code, 4 runs (78 atoms): 87 to 3,609 s each on 8 vCPUs (AMD EPYC, Intel Xeon).", "HSE06 band edges of the host in our DFT code (2 atoms): 5 s on 16 vCPUs (AMD EPYC).", "DD-RSH-CAM single point, with a search for lower states, in our DFT code, 2 runs (78 atoms): 158 to 275 s each on 8 vCPUs (AMD EPYC).", "DD-RSH-CAM relaxation, with a search for lower states, in our DFT code, 4 runs (78 atoms): 150 to 2,858 s each on 8 vCPUs (AMD EPYC, Intel Xeon).", "DD-RSH-CAM band edges of the host in our DFT code (2 atoms): 6 s on 16 vCPUs (AMD EPYC).", "HSE06 single point of a reference in our DFT code, 2 runs (2 atoms): 24 to 34 s each on 8 vCPUs (AMD EPYC).", "r²SCAN single point, with a search for lower states, in our DFT code, 3 runs (78 atoms): 28 to 38 s each on 8 vCPUs (AMD EPYC).", "r²SCAN single point of a reference in our DFT code, 2 runs (2 atoms): 4 to 11 s each on 8 vCPUs (AMD EPYC)."]}